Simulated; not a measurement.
{"formula": "Ba2Au7Ge", "space_group": "P-4m2", "property": "optical response and colour of a metal", "method": {"name": "r²SCAN", "program": "dft", "known_error": "In our tests on 21 metals, its reflectance near 633 nm missed the measured one by 4 percentage points in the median, but by 19 to 28 in copper, TiN and AuAl₂, and in an earlier test by 38 in VN."}, "notes": ["The spectrum is that of independent particles, without local fields or spin–orbit coupling. The free electrons' damping isn't calculated, but taken as 0.1 eV. The transitions between bands are smeared by 0.1 eV, and their lifetimes, which would smooth peaks and dips, are left out.", "A reflectance is a flat surface's at normal incidence, and the colour is that of its mirror reflection in daylight. They and ε are means over polarisations. The film is free-standing and has that mean ε, and the sunlight is AM1.5G. The sphere is far smaller than the wavelength, and a value for a range is a mean over photon energy. The dip is the lowest clear local minimum from 390 to 750 nm, and its place is only rough.", "r²SCAN puts the filled d bands of Au too high, so any transitions from them begin too low, in a true metal by some tenths of an eV.", "The lowest plasmon is taken as the first energy at which ε₁ rises through zero with an ε₂ under 2, or under 5 if that zero is sharp."], "caution": "The crystal's structure or ground state is in some doubt; see the notes after the results.", "values": {"unscreened_plasma_energy_of_free_electrons_eV": 3.66, "least_unscreened_plasma_energy_over_polarisations_eV": 2.08, "polarisation_of_plasmon_and_onset": "across c", "lowest_plasmon_eV": null, "interband_onset_eV": null, "reflectance_percent": {"450 nm": 53, "550 nm": 61, "633 nm": 58, "650 nm": 58}, "permittivity_at_633_nm": {"ε1": -4.5, "ε2": 22}, "dip_in_reflectance": {"wavelength_nm": 740, "reflectance_percent": 53}, "interband_ε2": {"0.5 eV": 32, "0.75 eV": 33, "1 eV": 30, "1.25 eV": 30, "1.5 eV": 23, "2 eV": 21, "3 eV": 7.4, "5 eV": 5.1}, "plasmonic_quality_−ε1/ε2_at_633_nm": 0.21, "colour_CIELAB": {"L*": 82, "a*": -4, "b*": 6, "C*": 7}, "sunlight_absorbed_by_an_opaque_piece_percent": 42, "daylight_through_a_10_nm_film_percent": 25, "width_of_hyperbolic_range_eV": 0.0, "absorption_of_a_small_sphere_in_water_um2_per_um3": {"400 to 700 nm": 22, "700 to 1350 nm": 5.5}, "mean_interband_ε2_from_800_to_2500_nm": 30}, "structure": {"cell": {"a": 4.841, "c": 10.424}, "sites": [["Ba", "2g", 0, 0.5, 0.243], ["Au", "1a", 0, 0, 0], ["Au", "1b", 0.5, 0.5, 0], ["Au", "1c", 0.5, 0.5, 0.5], ["Au", "2g", 0, 0.5, 0.6061], ["Au", "2g", 0, 0.5, 0.8664], ["Ge", "1d", 0, 0, 0.5]], "relaxed_in": "r²SCAN", "starting_structure": "a guess, made by putting other elements into a known structure and scaling its cell"}, "ground_state": {"method": "r²SCAN", "program": "dft", "energy_above_hull_meV_per_atom": 69, "magnetic_order": "none"}, "notes_on_the_results": {"notes": ["The free electrons' plasma energy is 3.66 eV (4.2 across c and 2.1 along c). The plasmon is given for light polarised across c, where the crystal conducts best. That polarisation's ε₁ first rises through zero at 0.93 eV, but with an ε₂ of 25 that is too damped to count as a plasmon. That polarisation has no plasmon up to 20 eV.", "Up to 8 eV, the mean ε₂ of the transitions between bands has a local peak of 39 at 0.6 eV. For light polarised across c, the ε₂ of the transitions between bands is already over 1 at 0.3 eV, the lowest energy that is looked at, so no onset is given.", "At 633 nm, by axis, ε is −6.8 + 25i across c and 0.06 + 15i along c. Depending on the polarisation, it reflects 63% across c and 49% along c, a contrast of 13 points by the unrounded values.", "The absorption of a small sphere of it in water has no strong, clear peak between 0.5 and 5 eV, but rises to 71 μm² per μm³ by 5 eV. The sphere's plasmon needs ε₁ near −3.5 and a small ε₂.", "From 3.17 eV to 5.62 eV, ε₁ is negative for one polarisation and positive for another, and that is the widest of several such stretches. But to count as hyperbolic it has to be larger in size than ε₂ in both, and no such range is 0.05 eV wide. Within that stretch it comes nearest at 4.20 eV, where ε is −1.8 + 5.6i across c and 2.4 + 5.3i along c.", "The remaining notes are on the crystal's structure and ground state.", "The crystal's relaxation moved far from the starting structure."]}, "run_times": {"this_property": ["r²SCAN single point with independent-particle optics (10 atoms, 294 k-points, 147-point k-mesh for the optics, 163 bands, k·p interpolation between the k-points): 87 s on 4 vCPUs (AMD EPYC)."]}}